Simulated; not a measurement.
{"series": "Co adatoms on Co(0001), with a solute in a quarter of its top layer", "what_changes": "the solute", "about": "These values are gathered from the members' own records, and the series may have further members that aren't given here. A pair of members is compared in the methods that have both. The methods disagree on it if two put it in opposite orders, each by more than any stated margin, and it's otherwise too close to tell if one is within that margin. Signs are counted likewise. A percentage is null where the mean size is within the margin. Agreement between methods doesn't show that they're right.", "quantities": [{"quantity": "barrier for hopping, in the easiest direction, in eV", "methods_and_checks": [{"for": ["none"], "about": "Plane-wave PAW in the DFT code. Sites and paths were searched on a learned potential that was corrected to each member's first method, and were converged in every semilocal one, while any hybrid's values are single points. A barrier for hopping is the highest saddle on the lowest route that was found from the adatom's lowest site to a copy of it, less that site's energy. On flat faces, mostly of metals, r²SCAN+rVV10's barriers have a median error of 26% against 87 measurements, which misses our mark of 20%."}, {"for": ["Mg", "Al", "Si", "Ti", "Cr", "Ni", "Cu", "Zn", "Ga", "Ge", "Zr", "Mo", "Ru", "Pd", "Ag", "In", "Sn", "Sb", "Ta", "Ir", "Pt", "Au", "Bi"], "about": "Plane-wave PAW in the DFT code. Sites and paths were searched on a learned potential that was corrected to each member's first method, and were converged in every semilocal one, while any hybrid's values are single points. A barrier for hopping is the highest saddle on the lowest route that was found from the adatom's lowest site to a copy of it, less that site's energy. On flat faces, mostly of metals, r²SCAN+rVV10's barriers have a median error of 26% against 87 measurements, which misses our mark of 20%. No strained, capped, alloyed or partly covered metal was among them."}], "members": [{"member": "none", "RPBE": 0.129, "r²SCAN+rVV10": 0.067}, {"member": "Mg", "RPBE": 1.048, "r²SCAN+rVV10": 1.019}, {"member": "Al", "RPBE": 0.647, "r²SCAN+rVV10": 0.664}, {"member": "Si", "RPBE": 0.128, "r²SCAN+rVV10": 0.134}, {"member": "Ti", "RPBE": 0.755, "r²SCAN+rVV10": 0.842}, {"member": "Cr", "note": "Its own record lists a doubt.", "RPBE": 0.53, "r²SCAN+rVV10": 0.709}, {"member": "Ni", "RPBE": 0.267, "r²SCAN+rVV10": 0.152}, {"member": "Cu", "RPBE": 0.558, "r²SCAN+rVV10": 0.471}, {"member": "Zn", "RPBE": 0.78, "r²SCAN+rVV10": 0.621}, {"member": "Ga", "RPBE": 0.654, "r²SCAN+rVV10": 0.506}, {"member": "Ge", "note": "Its own record lists a doubt.", "RPBE": 0.395, "r²SCAN+rVV10": 0.333}, {"member": "Zr", "RPBE": 0.976, "r²SCAN+rVV10": 0.941}, {"member": "Mo", "RPBE": 0.472, "r²SCAN+rVV10": 0.531}, {"member": "Ru", "RPBE": 0.383, "r²SCAN+rVV10": 0.359}, {"member": "Pd", "note": "Its own record lists a doubt.", "RPBE": 0.699, "r²SCAN+rVV10": 0.589}, {"member": "Ag", "RPBE": 0.926, "r²SCAN+rVV10": 0.72}, {"member": "In", "note": "Its own record lists a doubt, and the adatom is only metastable on the surface. A rearranged structure has an adsorption energy of -4.32 eV in RPBE.", "RPBE": 0.823, "r²SCAN+rVV10": 0.738}, {"member": "Sn", "RPBE": 0.604, "r²SCAN+rVV10": 0.486}, {"member": "Sb", "note": "Its own record lists a doubt, and the adatom is only metastable on the surface. A rearranged structure has an adsorption energy of -4.37 eV in RPBE.", "RPBE": 0.454, "r²SCAN+rVV10": 0.4}, {"member": "Ta", "RPBE": 0.704, "r²SCAN+rVV10": 0.735}, {"member": "Ir", "RPBE": 0.258, "r²SCAN+rVV10": 0.227}, {"member": "Pt", "RPBE": 0.475, "r²SCAN+rVV10": 0.38}, {"member": "Au", "RPBE": 0.688, "r²SCAN+rVV10": 0.549}, {"member": "Bi", "note": "Its own record lists a doubt, and the adatom is only metastable on the surface. A rearranged structure has an adsorption energy of -4.55 eV in RPBE.", "RPBE": 0.605, "r²SCAN+rVV10": 0.473}], "agreement": {"margin": 0.02, "r²SCAN+rVV10 against RPBE": {"on_each_member's_sign": {"agree": 24, "disagree": 0}, "on_each_pair's_order": {"agree": 237, "disagree": 19, "too_close_to_tell": 20}, "mean_difference": -0.0547, "mean_absolute_difference_as_percent_of_the_mean_size": 14.8, "mean_absolute_difference_in_changes_between_members_as_percent_of_their_mean_size": 34.5}}}, {"quantity": "adsorption energy, in eV", "methods_and_checks": ["Plane-wave PAW in the DFT code. Sites and paths were searched on a learned potential that was corrected to each member's first method, and were converged in every semilocal one, while any hybrid's values are single points. An adsorption energy is from the clean slab and the free atom, and is negative where the atom binds. Against 26 measured adsorption energies of metal atoms, nearly all on metals, r²SCAN+rVV10's median error is 26% (0.53 eV; always guessing the measured median gives 15%), and it binds too strongly in 21. That misses our mark of 10%."], "members": [{"member": "none", "RPBE": -3.358, "r²SCAN+rVV10": -3.978}, {"member": "Mg", "RPBE": -3.787, "r²SCAN+rVV10": -4.259}, {"member": "Al", "RPBE": -3.475, "r²SCAN+rVV10": -3.866}, {"member": "Si", "RPBE": -3.131, "r²SCAN+rVV10": -3.344}, {"member": "Ti", "RPBE": -3.886, "r²SCAN+rVV10": -4.503}, {"member": "Cr", "note": "Its own record lists a doubt.", "RPBE": -3.55, "r²SCAN+rVV10": -4.214}, {"member": "Ni", "RPBE": -3.33, "r²SCAN+rVV10": -3.798}, {"member": "Cu", "RPBE": -3.394, "r²SCAN+rVV10": -3.906}, {"member": "Zn", "RPBE": -3.414, "r²SCAN+rVV10": -3.826}, {"member": "Ga", "RPBE": -3.226, "r²SCAN+rVV10": -3.486}, {"member": "Ge", "note": "Its own record lists a doubt.", "RPBE": -2.971, "r²SCAN+rVV10": -3.155}, {"member": "Zr", "RPBE": -3.898, "r²SCAN+rVV10": -4.402}, {"member": "Mo", "RPBE": -3.66, "r²SCAN+rVV10": -4.135}, {"member": "Ru", "RPBE": -3.486, "r²SCAN+rVV10": -3.986}, {"member": "Pd", "note": "Its own record lists a doubt.", "RPBE": -3.465, "r²SCAN+rVV10": -4.077}, {"member": "Ag", "RPBE": -3.723, "r²SCAN+rVV10": -4.323}, {"member": "In", "note": "Its own record lists a doubt, and the adatom is only metastable on the surface. A rearranged structure has an adsorption energy of -4.32 eV in RPBE.", "RPBE": -3.456, "r²SCAN+rVV10": -3.869}, {"member": "Sn", "RPBE": -3.155, "r²SCAN+rVV10": -3.658}, {"member": "Sb", "note": "Its own record lists a doubt, and the adatom is only metastable on the surface. A rearranged structure has an adsorption energy of -4.37 eV in RPBE.", "RPBE": -2.943, "r²SCAN+rVV10": -3.368}, {"member": "Ta", "RPBE": -3.936, "r²SCAN+rVV10": -4.487}, {"member": "Ir", "RPBE": -3.289, "r²SCAN+rVV10": -3.861}, {"member": "Pt", "RPBE": -3.317, "r²SCAN+rVV10": -3.843}, {"member": "Au", "RPBE": -3.53, "r²SCAN+rVV10": -4.206}, {"member": "Bi", "note": "Its own record lists a doubt, and the adatom is only metastable on the surface. A rearranged structure has an adsorption energy of -4.55 eV in RPBE.", "RPBE": -2.954, "r²SCAN+rVV10": -3.395}], "agreement": {"margin": 0.02, "r²SCAN+rVV10 against RPBE": {"on_each_member's_sign": {"agree": 24, "disagree": 0}, "on_each_pair's_order": {"agree": 244, "disagree": 16, "too_close_to_tell": 16}, "mean_difference": -0.484, "mean_absolute_difference_as_percent_of_the_mean_size": 14.1, "mean_absolute_difference_in_changes_between_members_as_percent_of_their_mean_size": 43.7}}}, {"quantity": "barrier for exchange with a surface atom, in eV", "methods_and_checks": ["Plane-wave PAW in the DFT code. Sites and paths were searched on a learned potential that was corrected to each member's first method, and were converged in every semilocal one, while any hybrid's values are single points. In an exchange the adatom takes a surface atom's place, and that atom becomes the adatom. On flat faces, mostly of metals, r²SCAN+rVV10's barriers have a median error of 26% against 87 measurements, which misses our mark of 20%. No strained, capped, alloyed or partly covered metal was among them."], "members": [{"member": "Mg", "RPBE": 1.383, "r²SCAN+rVV10": 1.41}, {"member": "Ti", "RPBE": 1.266}, {"member": "Ge", "note": "Its own record lists a doubt.", "RPBE": 0.918, "r²SCAN+rVV10": 0.828}, {"member": "Zr", "RPBE": 1.216, "r²SCAN+rVV10": 1.493}, {"member": "Ag", "RPBE": 1.243, "r²SCAN+rVV10": 1.321}, {"member": "In", "note": "Its own record lists a doubt, and the adatom is only metastable on the surface. A rearranged structure has an adsorption energy of -4.32 eV in RPBE.", "RPBE": 1.35, "r²SCAN+rVV10": 1.372}, {"member": "Sn", "RPBE": 1.167}, {"member": "Sb", "note": "Its own record lists a doubt, and the adatom is only metastable on the surface. A rearranged structure has an adsorption energy of -4.37 eV in RPBE.", "RPBE": 0.639, "r²SCAN+rVV10": 0.847}, {"member": "Ta", "RPBE": 1.145, "r²SCAN+rVV10": 1.119}, {"member": "Bi", "note": "Its own record lists a doubt, and the adatom is only metastable on the surface. A rearranged structure has an adsorption energy of -4.55 eV in RPBE.", "RPBE": 0.585, "r²SCAN+rVV10": 0.591}], "agreement": {"margin": 0.02, "r²SCAN+rVV10 against RPBE": {"on_each_member's_sign": {"agree": 8, "disagree": 0}, "on_each_pair's_order": {"agree": 24, "disagree": 3, "too_close_to_tell": 1}, "mean_difference": 0.0627, "mean_absolute_difference_as_percent_of_the_mean_size": 8.7, "mean_absolute_difference_in_changes_between_members_as_percent_of_their_mean_size": 38.9}}}]}